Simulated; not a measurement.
{"formula": "Rb3NdBi2S6", "space_group": "C2/m", "property": "relaxed structure and formation energy", "method": {"name": "r²SCAN+rVV10", "program": "our DFT code"}, "notes": ["A learned potential took the relaxation's first steps, and DFT finished it. No distortion of lower symmetry was looked for, except any that an order of spins or orbitals brings, so the crystal may be unstable against one.", "The hull is built from a list of measured and predicted phases of these elements, in the same method. Most of those were relaxed by a learned potential and then loosely by DFT, which in a few left the potential's cell as it was.", "A label such as Rb1 counts that element's sites, in the structure's order.", "The formation energy is relative to bcc Rb, double hcp Nd, rhombohedral Bi and orthorhombic S₈.", "Our list of phases has no other structure of this formula, so none was compared.", "Nd is calculated as trivalent, with its 4f electrons held in the core, so their moment and levels are left out. Its PAW file is pslibrary's, regenerated with an added f projector that was set by agreement with VASP.", "Holding 4f in the core leaves false steps in formation energy from one lanthanide to the next. The energy above the hull mostly cancels these steps. A frozen 4f shell overstates the lanthanides' contraction. In our r²SCAN tests against measured cells, insulators' volumes were typically 2% too large with Pr or Nd and 1 to 2% too small with Dy to Tm, against 0.5% too large with Y, La or Lu.", "Without spin–orbit coupling, the gap in r²SCAN+rVV10 of a compound of Pb, Bi or Po can be far wider than the real one, as it is in PbTe and Bi₂Te₃."], "structure": {"cell": {"a": 7.203, "b": 12.477, "c": 8.002, "beta": 107.48}, "sites": [["Rb", "2a", 0, 0, 0], ["Rb", "4g", 0, 0.3325, 0], ["Nd", "2d", 0, 0.5, 0.5], ["Bi", "4h", 0, 0.1666, 0.5], ["S", "4i", 0.2328, 0, 0.7019], ["S", "8j", 0.2345, 0.3328, 0.7017]], "relaxed_in": "r²SCAN+rVV10", "before_relaxation": {"source": "a calculated one from the Alexandria database", "space_group": "C2/m", "cell": {"a": 7.29, "b": 12.625, "c": 8.086, "beta": 107.47}, "sites": [["Rb", "2a", 0, 0, 0], ["Rb", "4g", 0, 0.332, 0], ["Nd", "2d", 0, 0.5, 0.5], ["Bi", "4h", 0, 0.1665, 0.5], ["S", "4i", 0.2329, 0, 0.6995], ["S", "8j", 0.2331, 0.3332, 0.6991]]}}, "values": {"formation_energy_eV_per_atom": -1.337, "energy_above_hull_meV_per_atom": 0, "band_gap_eV": 2.52, "gap_is_direct": true, "least_direct_gap_eV": 2.52, "density_g_per_cm3": 4.89, "volume_Å3_per_atom": 28.58, "magnetic_order_without_4f_moments": "none", "dimensions_of_bonding": 3, "is_polar": false, "nearest_neighbours_Å": {"Bi–S": 2.85, "Nd–S": 2.86, "Rb–S": 3.3}, "neighbours": {"Rb1": "6 S (2 at 3.30 and 4 at 3.31 Å) [RbS₆ octahedron, angles 78 to 102°]", "Rb2": "6 S (2 at 3.30, 2 at 3.31 and 2 at 3.32 Å) [RbS₆ octahedron, angles 78 to 103°]", "Nd": "6 S at 2.86 Å [NdS₆ octahedron, angles 86 to 94°]", "Bi": "6 S at 2.85 Å [BiS₆ octahedron, angles 86 to 94°]", "S1": "2 Bi at 2.85 Å, 1 Nd at 2.86 Å and 3 Rb (1 at 3.30 and 2 at 3.32 Å)", "S2": "2 Bi at 2.85 Å, 1 Nd at 2.86 Å and 3 Rb (1 at 3.30 and 2 at 3.31 Å)"}, "lowest_mixture_of_other_formulas": [{"formula": "RbBiS2", "space_group": "R-3m", "share_of_atoms": 0.667, "formation_energy_eV_per_atom": -0.934, "structure_is_from": "the Materials Project"}, {"formula": "RbNdS2", "space_group": "R-3m", "share_of_atoms": 0.333, "formation_energy_eV_per_atom": -2.133, "structure_is_from": "the Materials Project"}], "energy_above_that_mixture_meV_per_atom": -3}, "notes_on_the_results": {"notes": ["Through its 6 S, Nd shares edges with 6 Bi. Through its 6 S, Bi shares edges with 3 Nd and 3 Bi. That count leaves out Rb.", "No moments survive from a start with parallel spins.", "The band gap is direct, at the zone-boundary point k = (0, 0, 0.5). The valence bands are as high at a point near k = (0.04, 0, −0.3), to within 0.01 eV. Here k is in the reciprocal axes of the conventional cell.", "A further run with spin–orbit coupling gave no result, since in it the electrons did not reach self-consistency."], "on_the_method": {"known_error": "On compounds with a large volume per atom in our tests, it missed measured formation enthalpies by 0.06 eV per atom and volumes by 1.7% on average. Its competing phases and elements may have used any of our builds. Put on one zero, their energies agreed within 0.13 meV per atom in nine of ten, but about one magnetic run in fifty ended in another state."}}, "run_times": {"relaxation_and_ground_state": ["The learned potential PET-OMat, first guess at the structure, which DFT may not use (12 atoms): 14 s on 4 vCPUs (AMD EPYC).", "Our DFT code, r²SCAN+rVV10 single point (12 atoms, 30 k-points, spin-polarised): 18 s on 4 vCPUs (Intel Xeon).", "Our DFT code, r²SCAN+rVV10 single point (12 atoms, 108 k-points): 4 s on 16 vCPUs (AMD EPYC).", "Our DFT code, r²SCAN+rVV10 relaxation (12 atoms, 30 k-points, 5 steps): 12 s on 16 vCPUs (Intel Xeon).", "Our DFT code, r²SCAN+rVV10 single point with band energies, 2 runs (12 atoms, 30 k-points): 7 s (bands at 40 k-points) and 10 s (bands at 76 k-points) on 16 vCPUs."]}}